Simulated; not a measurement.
{"formula": "Cs3Li2PuBr9", "space_group": "P-3m1", "property": "altermagnetism and spin splitting", "method": {"name": "r²SCAN+U (U = 1 eV on Pu)", "program": "dft", "known_error": "Its classing of a given order agreed with a second analysis for all 137 antiferromagnets in our tests, so it is as sure as the calculated order and structure."}, "notes": ["These values belong to the calculated collinear order, which may well not be the real one, and another order would have others.", "The values leave out spin–orbit coupling.", "The remaining notes are on the crystal's structure and ground state.", "The moments on plutonium are the spins alone, without the orbital moment, which opposes the spin and is usually as large or larger. The real moments on plutonium, and their order, may be quite different, or they may vanish.", "r²SCAN+U can choose the wrong magnetic order, or give one to a crystal that really has none."], "values": {"is_altermagnet": false, "largest_spin_moment_within_a_sphere_μB": 4.04}, "structure": {"cell": {"a": 7.837, "c": 9.867}, "sites": [["Cs", "1a", 0, 0, 0], ["Cs", "2d", "1/3", "2/3", 0.3044], ["Li", "2d", "1/3", "2/3", 0.8986], ["Pu", "1b", 0, 0, 0.5], ["Br", "3e", 0.5, 0, 0], ["Br", "6i", 0.1649, 0.8351, 0.6639]], "relaxed_in": "r²SCAN+U (U = 1 eV on Pu)", "starting_structure": "a calculated one from the Alexandria database"}, "ground_state": {"method": "r²SCAN+U", "program": "dft", "energy_above_hull_meV_per_atom": 18, "magnetic_order": "antiferromagnetic"}, "notes_on_the_results": {"notes": ["In the calculated order, spins are opposed in 2/3 of the Pu–Pu pairs at 7.84 Å and in none at 9.87 Å. The real crystal's pattern can be another.", "It isn't an altermagnet, since a translation takes one spin's atoms to the other's, which makes the two spins' bands the same at every k-point. None of the orders that were searched is one.", "The remaining notes are on the crystal's structure and ground state.", "The spins lie 7.8 Å or more apart and hardly couple, so they would be paramagnetic at all but the lowest temperatures."]}}